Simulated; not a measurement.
{"formula": "C4H16Cl4CuN6", "space_group": "C2/c", "property": "orbital make-up of the electronic states", "method": {"name": "r²SCAN+rVV10, with Löwdin's projections of the states", "program": "our DFT code", "known_error": "In our tests on 61 crystals, our DFT code and VASP agreed within 0.05 eV on a centre and 1 point on a share nine times in ten, but another choice of orbitals often changes a share by 10 to 60% of itself, and typically moves a centre by 0.1 eV, or by 0.3 for an early metal's d and 0.7 for a metal's p."}, "notes": ["Our DFT code projects the states on free atoms' orbitals, made orthogonal by Löwdin's method, and our own script averages over energy, so counts and shares are approximate.", "A shell's centre is the mean energy of the middle 80% of its filled states, over all its element's atoms, and its marks are the means around their 10% and 90% points. Its count includes its share of the bonds, so a formally empty shell has one too.", "Energies are from the valence-band top, and states are counted down to −12 eV. A shell may have gaps between its marks, so its centre is a mean and needn't be a level. Weight in a distant band can pull a mark far out, and the centre too.", "The shares of the highest filled and the lowest empty state are means over any states that are degenerate with them. Those within 0.3 eV can differ, since a flatter band nearby can outweigh that state.", "The rest of the states lies in shells that aren't named, such as most elements' outer s, or in no orbital, as between the atoms. Most metals' empty p shells aren't projected on, so their neighbours' counts and shares take in part of that weight.", "The remaining notes are on the crystal's structure and ground state.", "r²SCAN binds monovalent Cu in halides too weakly against divalent Cu and the metal, by 0.3 to 0.5 eV for each Cu atom in our tests against measurement. So it makes the real CuCl, CuBr and CuI unstable, and halides with less Cu too stable.", "Without a U, the gap in r²SCAN+rVV10 of a compound with moments on an open d shell can be several times too narrow.", "r²SCAN+rVV10 can choose the wrong magnetic order, or give one to a crystal that really has none."], "caution": "Some of these results are doubtful; see the notes after them.", "structure": {"cell": {"a": 11.037, "b": 7.779, "c": 15.532, "beta": 103.95}, "sites": [["Cu", "4e", 0, 0.1502, 0.25], ["C", "8f", 0.0399, 0.3732, 0.8554], ["C", "8f", 0.1619, 0.427, 0.0062], ["N", "8f", 0.0691, 0.3457, 0.9504], ["N", "8f", 0.1973, 0.3784, 0.0909], ["N", "8f", 0.2205, 0.4424, 0.4783], ["H", "8f", 0.0035, 0.5029, 0.8386], ["H", "8f", 0.032, 0.2814, 0.6746], ["H", "8f", 0.0313, 0.2429, 0.9742], ["H", "8f", 0.1221, 0.3534, 0.8289], ["H", "8f", 0.1493, 0.2843, 0.1134], ["H", "8f", 0.2026, 0.4077, 0.4135], ["H", "8f", 0.1972, 0.0965, 0.4818], ["H", "8f", 0.2537, 0.0377, 0.864], ["Cl", "8f", 0.0062, 0.0682, 0.1112], ["Cl", "8f", 0.2004, 0.2345, 0.2893]], "relaxed_in": "r²SCAN+rVV10", "starting_structure": "a measured one from the Crystallography Open Database"}, "values": {"filled_shells": {"Cu 3d": {"electrons_per_atom": 9.4, "centre_eV": -1.95, "lower_mark_eV": -3.6, "upper_mark_eV": -0.5}, "C 2p": {"electrons_per_atom": 2.5, "centre_eV": -5.51, "lower_mark_eV": -8.7, "upper_mark_eV": -3.8}, "N 2p": {"electrons_per_atom": 3.9, "centre_eV": -5.3, "lower_mark_eV": -9.8, "upper_mark_eV": -0.7}, "H 1s": {"electrons_per_atom": 0.5, "centre_eV": -6.43, "lower_mark_eV": -10.0, "upper_mark_eV": -3.3}, "Cl 3p": {"electrons_per_atom": 5.6, "centre_eV": -1.74, "lower_mark_eV": -3.5, "upper_mark_eV": -0.6}}, "shares_within_0.3_eV_of_the_valence_band_top_percent": {"Cl 3p": 69, "Cu 3d": 26, "N 2p": 2, "the rest": 2}, "shares_within_0.3_eV_of_the_conduction_band_bottom_percent": {"Cu 3d": 51, "Cl 3p": 45, "the rest": 3}, "shares_of_the_highest_filled_state_percent": {"Cl 3p": 71, "Cu 3d": 25, "N 2p": 2, "the rest": 2}, "shares_of_the_lowest_empty_state_percent": {"Cu 3d": 52, "Cl 3p": 44, "N 2p": 1, "the rest": 3}}, "ground_state": {"method": "r²SCAN+rVV10", "program": "our DFT code", "energy_above_hull_meV_per_atom": 116, "magnetic_order": "antiferromagnetic"}, "notes_on_the_results": {"notes": ["What a shell has below the lowest energy that is counted, as in the 2s bands of N, O and F, is left out, so its count can be short. That limit may run through a band here, so the marks and centres of H 1s may depend on it.", "The remaining notes are on the crystal's structure and ground state.", "Its volume ends 6% smaller than in the measured structure from which it began. The calculation leaves out thermal and zero-point expansion."]}, "run_times": {"this_property": ["Our DFT code, r²SCAN+rVV10 single point with density of states (62 atoms, 48 k-points, 324-point k-mesh for the density of states, spin-polarised): 7.6 min on 16 vCPUs (Intel Xeon)."]}}